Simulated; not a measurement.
{"material": "amorphous SiO₂/largely crystalline HfO₂ with an oxide layer of 75% Ca and 25% Sc", "family": "dipole layers between amorphous silica and largely crystalline hafnia", "design": {"dopant": "Ca", "codopant": "Sc", "share": 25}, "added_cations_1e14_per_cm2": {"Ca": 5.44, "Sc": 1.81}, "method": "Learned potentials made this structure. NEP89 quenched the two films, and PET-MAD relaxed them, and then, with every mass set to 25 u, melted the middle of the stack at 5000 K, held it at 3200 K for 4.5 ps, cooled it to 1400 K in 9 ps and then to 100 K, and relaxed it. r²SCAN at 500 eV (PAW, Γ point, dipole correction) then relaxed it for up to 12 steps, towards 0.12 eV/Å. Atoms tagged 0 stayed where the potentials put them, and those tagged 2 moved as one body. The undoped stacks' and crystalline oxides' values were calculated beforehand in the DFT code, with the same PAW files. A threshold shift is the vacuum step of a blank, which is the same stack with a layer of HfO₂, less this stack's.", "check_against_measurements": "This method missed its check: for six elements, differences between mean shifts were 0.32 V off, where 0.25 was allowed and predicting no change gives 0.44. That supports a large change's direction, and not its size. The other quantities are unchecked. No measured shift was compared for Ca. Measured with Sc alone, in other stacks: −0.05 V for a whole film of its oxide, with fixed charge taken out (Adachi et al., ECS Transactions 11(4), 157, 2007).", "limits": "There is no silicon channel, gate metal or fixed charge, and the layer was put at the interface by hand. The potentials have no explicit long-range electrostatics. PET-MAD's energies favour large dipoles more than r²SCAN's do, so it probably exaggerates differences between layers. The slab's free faces can set its gap. The melt's height is fixed by an assumed volume for each oxide, which the added thickness mostly repeats.", "note": "This is one small glass. Its step scatters from glass to glass by 0.6 to 1.2 V, depending on the layer, so only the mean of many is a prediction. A state's shares are as the DFT code divides it among the atoms, and another division would give other shares.", "zero_of_the_shifts": "The blank only adds HfO₂ to HfO₂, which should shift nothing, yet its vacuum step lies 0.26 ± 0.05 V from that of the stack with no layer, for an unknown cause. So the zero of these shifts is unsure by about that much, and those from the blank were mostly more negative than the measured ones.", "threshold_shift_of_all_cells_V": {"mean": -0.64, "standard_error": 0.078, "cells": 128, "mean_from_the_stack_with_no_layer": -0.376}, "r2SCAN": {"vacuum_step_hafnia_less_silica_eV": -0.979, "slab_gap_eV": 4.192, "highest_filled_state_shares": {"O": 0.95, "Si": 0.0, "Hf": 0.05, "Ca": 0.0, "Sc": 0.0}, "lowest_empty_state_shares": {"O": 0.49, "Si": 0.01, "Hf": 0.27, "Ca": 0.16, "Sc": 0.06}, "threshold_shift_V": -1.024, "largest_force_left_eV_per_angstrom": 0.086, "dopants": {"Ca": {"effective_coordination_number": 4.76, "oxygen_bond_angstrom": 2.32, "share_of_its_oxygens_on_Si": 0.84, "share_of_its_oxygens_on_Hf": 0.21}, "Sc": {"effective_coordination_number": 4.15, "oxygen_bond_angstrom": 2.03, "share_of_its_oxygens_on_Si": 0.44, "share_of_its_oxygens_on_Hf": 0.56}}, "Si_O_Si_bridges": 39, "oxygens_on_one_Si": 18, "O_O_bonds": 0}, "structure_from_the_learned_potentials": {"cell_angstrom": [10.5, 10.5, 29.0], "elements": "O O Si O Si Si Si O O O O Si O O O O O O O Si O Si O Si O Si Si O O Si O Si O O O O O Si O O Si O Si Si O O Si O O O O Si Si O O O Si O Si O O O O O O O O Si O Si Si O Hf O O Hf O Hf O O Hf O Hf O O O O O Hf Hf O O Hf O O O O Hf O O Hf O O O O O O O Hf Hf O O O O Hf O Hf O Hf Hf O O Hf Hf Hf O O Hf O O Hf O Hf O O O O Hf O Hf O O O O O Ca O Ca O Sc O O Ca Sc O Ca Ca O Ca O O", "tags": "01110001101101101001010101101101101111000100010111111011000110001001110122111111122221211221121121211211112212212122222112221121222221112211212111111111111111111", "positions_angstrom": [[1.367, 3.552, 9.058], [0.81, 4.894, 11.111], [6.783, 5.033, 9.57], [5.314, 3.094, 11.918], [2.68, 0.043, 7.263], [1.785, 3.06, 7.562], [7.221, 2.867, 5.947], [4.65, 6.355, 12.517], [9.993, 7.346, 10.835], [1.906, 1.447, 7.495], [3.963, 1.032, 12.592], [4.393, 6.356, 10.956], [5.672, 4.278, 8.65], [4.303, 5.14, 16.469], [3.311, 5.298, 10.29], [3.459, 10.0, 8.609], [6.78, 4.032, 18.312], [0.466, 3.497, 6.637], [2.461, 7.602, 8.589], [0.784, 0.771, 15.189], [6.526, 1.433, 5.546], [2.793, 5.73, 16.107], [8.234, 2.994, 7.299], [7.439, 10.248, 10.588], [9.153, 5.465, 6.569], [6.368, 1.592, 16.384], [6.864, 2.72, 11.506], [6.089, 9.77, 6.78], [9.03, 9.984, 10.935], [3.816, 2.634, 12.411], [8.081, 5.749, 8.888], [10.282, 8.971, 10.79], [1.548, 0.62, 13.742], [5.876, 3.805, 6.16], [3.152, 9.191, 12.881], [0.61, 9.262, 12.157], [5.876, 6.134, 10.314], [2.091, 4.211, 10.38], [10.291, 7.312, 7.882], [7.688, 7.738, 7.358], [4.943, 3.433, 7.471], [1.465, 8.346, 14.6], [8.811, 6.591, 7.69], [9.366, 3.856, 6.417], [3.839, 0.305, 6.116], [3.943, 7.929, 10.646], [5.399, 0.698, 6.512], [2.687, 2.989, 11.28], [10.133, 5.968, 13.134], [7.003, 4.865, 14.141], [2.378, 6.912, 17.136], [0.358, 6.311, 11.777], [7.864, 3.531, 14.257], [5.242, 8.067, 8.57], [7.396, 3.967, 10.636], [3.63, 10.457, 15.119], [3.756, 8.474, 9.141], [8.5, 3.417, 5.028], [6.584, 8.789, 7.947], [3.364, 3.277, 13.805], [1.781, 7.027, 12.156], [1.533, 9.385, 6.967], [3.312, 3.668, 7.26], [7.314, 9.8, 8.996], [7.108, 1.357, 10.677], [0.505, 9.265, 9.36], [5.182, 1.82, 7.702], [1.718, 8.396, 13.015], [9.347, 3.967, 14.72], [3.1, 0.161, 13.634], [1.046, 8.33, 8.146], [7.729, 2.564, 12.909], [8.418, 9.627, 22.438], [4.92, 0.562, 23.965], [2.93, 9.304, 18.149], [1.332, 0.15, 18.567], [1.417, 9.373, 20.286], [5.096, 5.184, 18.413], [1.567, 6.867, 19.782], [4.954, 9.219, 20.334], [10.141, 2.676, 19.903], [10.166, 5.495, 22.157], [1.414, 4.376, 22.442], [3.168, 0.239, 22.154], [3.166, 5.486, 22.147], [6.988, 9.201, 18.157], [10.168, 0.244, 22.146], [7.388, 2.544, 15.484], [1.232, 5.28, 18.518], [6.668, 6.962, 23.539], [1.416, 0.561, 23.966], [7.155, 1.466, 17.839], [2.79, 8.811, 16.123], [1.414, 3.003, 23.916], [1.248, 4.139, 20.236], [1.209, 2.286, 15.638], [4.913, 3.004, 23.92], [8.374, 5.386, 18.786], [3.166, 2.96, 21.96], [8.352, 9.338, 20.335], [6.586, 2.635, 19.837], [8.415, 5.815, 23.972], [10.109, 9.309, 18.418], [9.994, 3.998, 18.287], [4.692, 6.859, 19.452], [1.377, 1.553, 20.146], [10.167, 8.218, 21.959], [6.667, 8.216, 21.956], [6.59, 8.018, 19.755], [10.168, 6.965, 23.544], [4.917, 5.813, 23.961], [3.198, 4.199, 18.517], [10.168, 2.968, 21.958], [8.436, 4.099, 20.346], [3.168, 6.96, 23.535], [3.167, 8.212, 21.951], [10.169, 1.711, 23.54], [6.669, 0.243, 22.148], [6.668, 1.709, 23.544], [3.186, 2.634, 19.845], [4.9, 1.643, 19.825], [8.418, 0.561, 23.966], [1.417, 9.626, 22.438], [3.168, 1.709, 23.544], [10.206, 7.91, 19.83], [6.777, 6.547, 18.08], [8.417, 8.256, 23.912], [3.213, 8.214, 19.835], [4.916, 8.254, 23.909], [8.419, 3.003, 23.914], [4.917, 4.371, 22.441], [6.668, 5.491, 22.15], [8.418, 4.378, 22.444], [2.665, 1.649, 18.06], [10.093, 1.309, 18.277], [4.597, 8.054, 15.67], [1.42, 8.255, 23.91], [4.919, 9.625, 22.438], [5.058, 4.17, 20.268], [8.46, 0.051, 18.728], [1.419, 5.814, 23.968], [8.347, 1.535, 20.131], [6.662, 2.964, 21.963], [10.043, 6.488, 18.26], [1.677, 4.579, 16.544], [9.543, 2.601, 16.494], [6.679, 9.573, 11.825], [5.341, 8.361, 13.131], [9.691, 0.697, 15.05], [6.343, 8.708, 16.249], [6.49, 0.144, 15.651], [2.672, 5.852, 14.549], [8.601, 6.382, 14.527], [3.036, 2.808, 16.551], [8.356, 6.855, 20.139], [7.998, 10.397, 13.843], [4.791, 4.99, 14.18], [1.295, 10.314, 16.425], [1.088, 4.224, 14.07], [4.953, 2.308, 16.454], [7.365, 8.258, 14.64]]}, "structure_after_r2SCAN": {"cell_angstrom": [10.5, 10.5, 29.0], "elements": "O O Si O Si Si Si O O O O Si O O O O O O O Si O Si O Si O Si Si O O Si O Si O O O O O Si O O Si O Si Si O O Si O O O O Si Si O O O Si O Si O O O O O O O O Si O Si Si O Hf O O Hf O Hf O O Hf O Hf O O O O O Hf Hf O O Hf O O O O Hf O O Hf O O O O O O O Hf Hf O O O O Hf O Hf O Hf Hf O O Hf Hf Hf O O Hf O O Hf O Hf O O O O Hf O Hf O O O O O Ca O Ca O Sc O O Ca Sc O Ca Ca O Ca O O", "tags": "01110001101101101001010101101101101111000100010111111011000110001001110122111111122221211221121121211211112212212122222112221121222221112211212111111111111111111", "positions_angstrom": [[1.367, 3.552, 9.058], [0.798, 4.872, 11.15], [6.773, 5.04, 9.585], [5.211, 3.02, 11.774], [2.68, 0.043, 7.263], [1.785, 3.06, 7.562], [7.221, 2.867, 5.947], [4.545, 6.356, 12.534], [9.973, 7.336, 10.78], [1.906, 1.447, 7.495], [3.874, 1.06, 12.75], [4.35, 6.329, 10.966], [5.672, 4.278, 8.65], [3.841, 5.11, 16.577], [3.278, 5.276, 10.295], [3.459, 10.0, 8.609], [6.327, 3.988, 18.408], [0.466, 3.497, 6.637], [2.461, 7.602, 8.589], [0.565, 0.798, 15.166], [6.526, 1.433, 5.546], [2.347, 5.731, 16.176], [8.234, 2.994, 7.299], [7.428, 10.281, 10.567], [9.153, 5.465, 6.569], [6.062, 1.658, 16.409], [6.786, 2.722, 11.494], [6.089, 9.77, 6.78], [8.996, 9.966, 10.909], [3.742, 2.642, 12.389], [8.081, 5.749, 8.888], [10.248, 8.965, 10.766], [1.388, 0.642, 13.75], [5.876, 3.805, 6.16], [3.033, 9.219, 12.954], [0.549, 9.272, 12.133], [5.848, 6.128, 10.338], [2.066, 4.18, 10.395], [10.291, 7.312, 7.882], [7.688, 7.738, 7.358], [4.943, 3.433, 7.471], [1.256, 8.372, 14.596], [8.811, 6.591, 7.69], [9.366, 3.856, 6.417], [3.839, 0.305, 6.116], [3.93, 7.927, 10.654], [5.399, 0.698, 6.512], [2.634, 2.901, 11.211], [9.977, 5.961, 13.065], [6.727, 4.873, 14.162], [1.965, 6.949, 17.163], [0.297, 6.304, 11.762], [7.605, 3.551, 14.309], [5.242, 8.067, 8.57], [7.367, 3.992, 10.681], [3.373, 10.462, 15.244], [3.756, 8.474, 9.141], [8.5, 3.417, 5.028], [6.584, 8.789, 7.947], [3.252, 3.421, 13.689], [1.699, 7.034, 12.184], [1.533, 9.385, 6.967], [3.312, 3.668, 7.26], [7.314, 9.8, 8.996], [7.143, 1.394, 10.647], [0.505, 9.265, 9.36], [5.182, 1.82, 7.702], [1.604, 8.406, 13.035], [9.102, 4.007, 14.696], [2.945, 0.186, 13.732], [1.046, 8.33, 8.146], [7.502, 2.548, 12.979], [7.962, 9.55, 22.502], [4.464, 0.485, 24.029], [2.516, 9.292, 18.226], [0.913, 0.118, 18.602], [0.961, 9.324, 20.341], [4.65, 5.141, 18.516], [1.131, 6.824, 19.842], [4.518, 9.166, 20.39], [9.701, 2.618, 19.958], [9.71, 5.418, 22.22], [0.958, 4.298, 22.506], [2.712, 0.162, 22.217], [2.71, 5.409, 22.211], [6.596, 9.142, 18.154], [9.712, 0.167, 22.209], [7.15, 2.632, 15.601], [0.79, 5.24, 18.606], [6.212, 6.885, 23.602], [0.96, 0.484, 24.03], [6.717, 1.433, 17.905], [2.48, 8.816, 16.2], [0.958, 2.926, 23.98], [0.811, 4.077, 20.309], [1.021, 2.307, 15.614], [4.457, 2.927, 23.984], [7.93, 5.349, 18.885], [2.71, 2.883, 22.024], [7.903, 9.295, 20.372], [6.153, 2.569, 19.898], [7.959, 5.737, 24.036], [9.683, 9.282, 18.456], [9.575, 3.97, 18.365], [4.215, 6.809, 19.529], [0.933, 1.488, 20.193], [9.711, 8.14, 22.023], [6.211, 8.139, 22.019], [6.154, 7.989, 19.796], [9.712, 6.888, 23.608], [4.461, 5.736, 24.025], [2.749, 4.132, 18.58], [9.712, 2.891, 22.022], [7.996, 4.037, 20.415], [2.712, 6.882, 23.598], [2.711, 8.135, 22.015], [9.713, 1.634, 23.604], [6.213, 0.166, 22.212], [6.212, 1.632, 23.607], [2.754, 2.576, 19.919], [4.467, 1.584, 19.885], [7.962, 0.484, 24.03], [0.961, 9.549, 22.501], [2.712, 1.632, 23.608], [9.764, 7.884, 19.885], [6.318, 6.485, 18.237], [7.961, 8.179, 23.975], [2.768, 8.174, 19.9], [4.46, 8.177, 23.973], [7.963, 2.926, 23.977], [4.461, 4.294, 22.505], [6.212, 5.414, 22.214], [7.962, 4.301, 22.507], [2.267, 1.618, 18.118], [9.668, 1.29, 18.293], [4.287, 8.034, 15.757], [0.964, 8.178, 23.974], [4.463, 9.548, 22.501], [4.579, 4.1, 20.342], [8.034, 0.016, 18.765], [0.963, 5.736, 24.031], [7.92, 1.475, 20.184], [6.206, 2.887, 22.026], [9.602, 6.454, 18.355], [1.216, 4.606, 16.614], [9.381, 2.671, 16.492], [6.619, 9.634, 11.787], [5.211, 8.417, 12.982], [9.477, 0.799, 14.97], [6.014, 8.811, 16.193], [6.227, 0.243, 15.606], [2.309, 5.832, 14.612], [8.344, 6.426, 14.367], [2.727, 2.848, 16.685], [7.92, 6.815, 20.226], [7.766, 10.472, 13.846], [4.505, 5.146, 14.336], [0.954, 10.318, 16.428], [0.86, 4.191, 13.995], [4.638, 2.364, 16.446], [7.06, 8.298, 14.596]]}, "run_times": ["melt and quench of 2 cells with the learned potential PET-MAD, 64 runs (161 atoms): 2,062 to 7,058 s each on 4 vCPUs (AMD EPYC, Intel Xeon).", "r²SCAN relaxation, 128 runs (161 atoms): 92 to 856 s each on 16 vCPUs (AMD EPYC, Intel Xeon).", "HSE06 single point, 4 runs (161 atoms): 427 to 442 s each on 16 vCPUs (AMD EPYC)."]}